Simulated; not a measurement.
{"formula": "Cs2CuF8", "space_group": "C2/m", "property": "band gap", "method": {"name": "HSE06, without phonons or spin–orbit coupling", "program": "dft", "known_error": "In our tests on 44 magnetic insulators of 3d metals, HSE06 missed the measured gap, mostly an edge of absorption, by 0.7 eV on average, and was usually too wide."}, "notes": ["The least direct gap is taken within one spin.", "HSE06's band edges were sought on its k-mesh, at points where the ground state's bands lie at or near their edges, and where its own levels pointed to a narrower gap. So a place that symmetry doesn't fix is usually taken from those bands, and is only rough.", "HSE06 can hold up moments and open a false gap in a compound of more than divalent copper that is really a metal.", "Coordinates of k are in the reciprocal axes of the conventional cell.", "The remaining notes are on the crystal's structure and ground state.", "r²SCAN can choose the wrong magnetic order, or give one to a crystal that really has none."], "caution": "The crystal's structure or ground state is in some doubt; see the notes after the results.", "values": {"band_gap_eV": 2.09, "gap_type": "indirect, but nearly direct", "valence_top_at": "near k = (1, 0.47, −0.5)", "conduction_bottom_at": "zone-boundary point k = (0.5, 0.5, 0)", "least_direct_gap_eV": 2.1, "least_direct_gap_at": "zone-boundary point k = (0.5, 0.5, 0)", "sizes_of_the_largest_moments_within_atomic_spheres_μB": {"Cu": 0.53, "F": 0.21}}, "structure": {"cell": {"a": 11.308, "b": 6.026, "c": 7.267, "beta": 125.46}, "sites": [["Cs", "4i", 0.2361, 0, 0.7177], ["Cu", "2a", 0, 0, 0], ["F", "4i", 0.1966, 0, 0.2645], ["F", "4i", 0.4938, 0, 0.3982], ["F", "8j", 0.0431, 0.2083, 0.8745]], "relaxed_in": "r²SCAN", "starting_structure": "a calculated one from the Alexandria database"}, "ground_state": {"method": "r²SCAN", "program": "dft", "energy_above_hull_meV_per_atom": 27, "band_gap_eV": 0.34, "magnetic_order": "ferromagnetic", "kind_of_order_is_decided_in_this_method": false}, "notes_on_the_results": {"notes": ["Both edges belong to the majority spin.", "The remaining notes are on the crystal's structure and ground state.", "The magnetic order is undecided, since the lowest states are too close to rank with confidence.", "The gap depends on the order: in r²SCAN and on the same k-points, another state, with opposed spins and no net moment, has a gap that is 0.09 eV wider."]}, "run_times": {"this_property": ["HSE06 single point with band energies (11 atoms, 36 k-points, bands at 5 k-points, spin-polarised): 20 s on 16 vCPUs (AMD EPYC)."]}}